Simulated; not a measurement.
{"material": "amorphous Ta₇₁Nb₂₁La₈ oxide", "family": "optical oxide films and glasses", "design": {"base": "Ta", "second": "Nb", "second_percent": 21, "third": "La", "third_percent": 8, "fourth": null, "fourth_percent": 0}, "nominal_atomic_percent": {"La": 2.34, "Nb": 6.14, "O": 70.76, "Ta": 20.76}, "method": "The learned potential PET-MAD-S 1.6 cooled 6 melts of about 98 atoms (starting temperature 4000 to 4400 K) at 89 to 97 K/ps, with its pressure corrected to DFT's, to 45% of their starting temperature, and then to 300 K in a few ps. r²SCAN+rVV10 then relaxed each glass's atoms and volume at 0 K. Springs kept the hot anions from pairing. So fast a quench leaves more disorder than a real glass has, and the composition may really crystallise or unmix. VASP then calculated the cells in r²SCAN+rVV10 at one k-point, without spin. A cell counts as relaxed if no force is over 0.15 eV/Å. A learned potential proposes how the ions follow a strain or a field, and directions in which it slides are pinned. That can leave one cell's modulus a fifth too high. The moduli are Voigt's averages, an upper bound. Neighbours are counted within 1.32 times the cation's usual distance to its three nearest anions, and their means are over the cations. The mean bond length averages each kind of bond's median. The formation energy is from the elements' crystals and molecules, whose runs had their own cutoff and k-meshes, with no correction. The electrons' responses are plain r²SCAN's. The spectrum is of independent electrons on a finer mesh, with the empty bands raised by HSE06's shift. Tauc's line is fitted where α is 30,000 to 200,000 per cm, and no gap is given where it ends well below the cells' lowest transitions. The index is at 633 nm, from ε∞ in a finite field, with that spectrum's dispersion.", "check_against_measurements": {"summary": "Against measurements on dense films and bulk glasses of oxides and oxynitrides, this method's mean error, and its root-mean-square error in a change, were: density 1% low and 5% (45 cases); Young's modulus 18% low and 21% (29 cases); index 1% high and 3% (34 cases); dielectric constant κ 3% low and 37% (76 cases); Tauc gap 13% low and 23% (31 cases, and 1 with no value). Over amorphous materials of all sorts, they were 1% high and 2% for 50 bond lengths, and 1% high and 13% for 53 coordination numbers. No formation energy or thermal conductivity was compared.", "properties": {"density": {"bar": "met", "least_change_taken_as_resolved": "12%"}, "Young's modulus": {"bar": "missed, with an error in a change of 21% (23% among films), against a bar of 11% and 64% for predicting no change", "least_change_taken_as_resolved": "26%"}, "refractive index": {"bar": "missed, with an error in a change of 4.1% among films, against a bar of 3.5% and 19% for predicting no change", "least_change_taken_as_resolved": "7%"}, "dielectric constant κ": {"bar": "missed, with an error in a change of 37% (45% among films), against a bar of 15% and 90% for predicting no change", "least_change_taken_as_resolved": "57%"}, "Tauc gap": {"bar": "missed, with an error in a change of 23%, against a bar of 9% and 39% for predicting no change", "least_change_taken_as_resolved": "26%"}, "mean bond length": {"bar": "missed, with an error in a change of 2.7% among films, against a bar of 2% and 22% for predicting no change", "least_change_taken_as_resolved": "4%"}, "mean coordination number": {"bar": "missed, with an error in a change of 13% (15% among films), against a bar of 10% and 69% for predicting no change", "least_change_taken_as_resolved": "17%"}}}, "density_g_per_cm3": {"mean": 6.847, "standard_error": 0.076, "cells": 6}, "youngs_modulus_gpa": {"mean": 84.632, "standard_error": 3.717, "cells": 5}, "refractive_index": {"mean": 2.131, "standard_error": 0.018, "cells": 4}, "static_dielectric_constant": {"mean": 22.157, "standard_error": 1.401, "cells": 4}, "tauc_gap_ev": {"mean": 4.5, "standard_error": 0.01, "cells": 4}, "mean_coordination": {"mean": 5.831, "standard_error": 0.02, "cells": 6}, "mean_bond_length_angstrom": {"mean": 2.023, "standard_error": 0.004, "cells": 6}, "formation_energy_ev_per_atom": {"mean": -3.051, "standard_error": 0.006, "cells": 6}, "reuss_lower_bound_on_youngs_modulus_gpa": 52.462, "neighbours": {"La": {"O": {"number": 7.857, "median_distance_angstrom": 2.529}}, "Nb": {"O": {"number": 5.556, "median_distance_angstrom": 1.97}}, "O": {"La": {"number": 0.264, "median_distance_angstrom": 2.529}, "Nb": {"number": 0.481, "median_distance_angstrom": 1.97}, "Ta": {"number": 1.666, "median_distance_angstrom": 1.958}}, "Ta": {"O": {"number": 5.68, "median_distance_angstrom": 1.958}}}, "spectrum": {"note": "Near and below the gap it includes the defect states that so fast a quench leaves.", "photon_energy_ev": [3.5, 4.0, 4.5, 5.0, 5.5, 6.0, 6.5, 7.0, 7.5], "epsilon_2": [0.0, 0.0, 0.03, 0.751, 2.701, 4.771, 5.62, 5.643, 5.32]}, "notes_on_the_results": {"remarks": ["Cell 2 gave no elastic constants. They came out unstable, which this method's noise can cause.", "HSE06's highest filled and lowest empty levels at Γ, which may be a defect's, lie 4.70, 4.26, 4.38, 4.63 eV apart in the cells. It puts the six levels on each side of the gap 1.07 eV further apart, on average, than r²SCAN does.", "Tauc's line is fitted to the cells' mean r²SCAN spectrum of independent electrons, raised by that much, where α is 30,000 to 200,000 cm⁻¹. α first reaches 10,000 cm⁻¹ at 4.70 eV and 100,000 cm⁻¹ at 5.15 eV.", "The cells' own indices are 2.137, 2.111, 2.097, 2.177, and those cells' mean density is 6.925 g/cm³."]}, "run_times": ["melt and quench on the learned potential PET-MAD-S 1.6 (with VASP's single points, to correct its pressure), 6 runs (96 to 102 atoms): 6,714 to 12,740 s each on 4 vCPUs (AMD EPYC).", "r²SCAN+rVV10 relaxation in VASP, 6 runs (96 to 102 atoms): 1,223 to 3,058 s each on 16 vCPUs (AMD EPYC, Intel Xeon).", "r²SCAN response to a field in VASP, 4 runs (96 to 102 atoms): 2,504 to 6,392 s each on 16 vCPUs (AMD EPYC, Intel Xeon).", "r²SCAN+rVV10 force constants in VASP, 4 runs (96 to 102 atoms): 564 to 1,455 s each on 16 vCPUs (AMD EPYC, Intel Xeon).", "r²SCAN+rVV10 elastic constants in VASP, 5 runs (96 to 102 atoms): 1,290 to 1,812 s each on 16 vCPUs (AMD EPYC, Intel Xeon).", "HSE06 levels in VASP, 4 runs (96 to 102 atoms): 293 to 440 s each on 16 vCPUs (AMD EPYC, Intel Xeon).", "r²SCAN optical spectrum in VASP, 4 runs (96 to 102 atoms): 567 to 1,364 s each on 16 vCPUs (AMD EPYC, Intel Xeon).", "r²SCAN response to a field in VASP (again, by damped steps, as the Born charges had missed their sum rule) (102 atoms): 5,644 s on 16 vCPUs (AMD EPYC).", "r²SCAN+rVV10 elastic constants in VASP, with no result: 1,855 s on 16 vCPUs (AMD EPYC)."]}